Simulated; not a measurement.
{"material": "Cu₃Au(111) on B-ended MoB₂(0001) (rhombohedral MoB₂ structure)", "family": "metal films on borides", "design": {"metal": "Cu3Au(111)", "substrate": "MoB2(0001):B"}, "interface": "Cu₃Au(111) on B-ended MoB₂(0001) (rhombohedral MoB₂ structure)", "metal_structure": "L1₂", "model": "A clean film on a clean face, at 0 K. It is strained to a common cell with at least six of its atoms to a layer, and never to a smaller one or a multiple of that, even where the two lattices match, so it usually meets the face at many different sites. The work of adhesion is the work to part them, or twice the metal's surface energy if that is less. The contact angle follows from it by the Young–Dupré equation.", "method": "r²SCAN+rVV10 with PAW at 450 eV, in the DFT code. The learned potential PET-MAD searched for the face's reconstruction and the film's placing, and DFT relaxed the lowest that it found, with the ceramic's lower half held and the film's outer layers rigid. There is no dipole correction. Each material's crystal and surface energy, and an insulator's band edges, were calculated once beforehand, and aren't among this design's timed runs.", "check_against_measurements": {"summary": "The work of adhesion was compared with published wetting, mostly read at second hand (Samsonov 1973, Passerone 2006 and 2007, and others). Nearly all is of liquid drops, whose works were divided by 0.78, the median ratio of the liquids' measured tensions to the calculated surface energies. On 18 pairs, changes were 1.21 J/m² off, against 1.36 for predicting none. All 18 were calculated to wet fully, though 13 were measured at over 90°, perhaps on oxidised faces. Each value is then twice the metal's surface energy, whatever the substrate. With one disputed pair, Cu on TiB₂, the method is no better than predicting no change. The height is unchecked. Those pairs are all on TiB₂, ZrB₂ and HfB₂, so the other borides are unchecked, as are films of Sb, Bi and compounds.", "properties": {"work of adhesion": {"bar": "missed, with an error in a change of 1.21 J/m² where at most 0.45 was allowed, and 55% of signs right where 80% were needed", "least_change_taken_as_resolved": "1.3 J/m²"}}}, "known_limit": "The work to part is the strained film's, while the metal's surface energy is the unstrained one. The contact angle, the cap on the work of adhesion and any interface energy therefore mix the two, and may be biased where the strain changes the film's area by over 5%, as it does in this cell. The size of that bias wasn't calculated.", "warnings": ["This face's ending names its highest atoms, or an ionic crystal's highest cation, which needn't make up its whole outer plane.", "The film is perfectly ordered, and none of its elements is let gather at a face. Its contact angle is only formal."], "work_of_adhesion_J_per_m2": 2.89, "work_to_part_J_per_m2": 2.89, "work_to_part_before_sides_relax_J_per_m2": 3.08, "work_to_part_by_PET_MAD_J_per_m2": 2.22, "given_back_as_sides_relax_J_per_m2": {"film": 0.13, "ceramic": 0.05}, "contact_angle_degrees": 39, "metal_surface_energy_J_per_m2": 1.63, "ceramic_surface_energy_mean_of_both_faces_J_per_m2": 3.67, "first_layer_above_highest_ceramic_atom_angstrom": 1.93, "first_layer_to_nearest_ceramic_atom": {"Au–B": {"least_angstrom": 2.24, "mean_angstrom": 2.27, "film_atoms": 4, "film_atoms_near_the_least": 4, "near_means_within_angstrom": 0.35}, "Au–Mo": {"least_angstrom": 3.75, "mean_angstrom": 3.91, "film_atoms": 4, "film_atoms_near_the_least": 4, "near_means_within_angstrom": 0.35}, "Cu–B": {"least_angstrom": 2.09, "mean_angstrom": 2.14, "film_atoms": 12, "film_atoms_near_the_least": 12, "near_means_within_angstrom": 0.35}, "Cu–Mo": {"least_angstrom": 3.46, "mean_angstrom": 3.77, "film_atoms": 12, "film_atoms_near_the_least": 6, "near_means_within_angstrom": 0.35}}, "in_the_top_angstrom_of_a_cell_of_the_bare_face": "2 B", "area_angstrom2": 102.0, "film_principal_strains": [0.0325, 0.0325], "angle_as_laid_between_film_shortest_in_plane_bond_and_face_shortest_repeat_degrees": 13.9, "k_mesh": [3, 3, 1], "crystals": ["MoB₂ is indexed in R-3m, with a = 3.010 Å, c = 20.848 Å, as DFT relaxed it. It started from the Materials Project's entry mp-2331, which PET-MAD relaxed first.", "Cu₃Au is indexed in Pm-3m, with a = 3.716 Å, as DFT relaxed it. It started from the Crystallography Open Database's entry 9013496, which PET-MAD relaxed first."], "structure_relaxed_by_PET_MAD": {"cell_angstrom": [[-10.534, 2.606, 0.0], [-7.524, -7.819, 0.0], [0.0, 0.0, 31.675]], "elements": ["B", "B", "B", "B", "B", "B", "B", "B", "B", "B", "B", "B", "B", "B", "B", "B", "B", "B", "B", "B", "B", "B", "B", "B", "B", "B", "Mo", "Mo", "Mo", "Mo", "Mo", "Mo", "Mo", "Mo", "Mo", "Mo", "Mo", "Mo", "Mo", "B", "B", "B", "B", "B", "B", "B", "B", "B", "B", "B", "B", "B", "B", "B", "B", "B", "B", "B", "B", "B", "B", "B", "B", "B", "B", "Mo", "Mo", "Mo", "Mo", "Mo", "Mo", "Mo", "Mo", "Mo", "Mo", "Mo", "Mo", "Mo", "B", "B", "B", "B", "B", "B", "B", "B", "B", "B", "B", "B", "B", "B", "B", "B", "B", "B", "B", "B", "B", "B", "B", "B", "B", "B", "Mo", "Mo", "Mo", "Mo", "Mo", "Mo", "Mo", "Mo", "Mo", "Mo", "Mo", "Mo", "Mo", "B", "B", "B", "B", "B", "B", "B", "B", "B", "B", "B", "B", "B", "B", "B", "B", "B", "B", "B", "B", "B", "B", "B", "B", "B", "B", "Mo", "Mo", "Mo", "Mo", "Mo", "Mo", "Mo", "Mo", "Mo", "Mo", "Mo", "Mo", "Mo", "Cu", "Cu", "Cu", "Cu", "Cu", "Cu", "Cu", "Cu", "Cu", "Cu", "Cu", "Cu", "Au", "Au", "Au", "Au", "Cu", "Cu", "Cu", "Cu", "Cu", "Cu", "Cu", "Cu", "Cu", "Cu", "Cu", "Cu", "Au", "Au", "Au", "Au", "Cu", "Cu", "Cu", "Cu", "Cu", "Cu", "Cu", "Cu", "Cu", "Cu", "Cu", "Cu", "Au", "Au", "Au", "Au", "Cu", "Cu", "Cu", "Cu", "Cu", "Cu", "Cu", "Cu", "Cu", "Cu", "Cu", "Cu", "Au", "Au", "Au", "Au"], "positions_angstrom": [[-13.546, -6.087, 17.675], [-12.061, -3.502, 17.837], [-10.51, -0.888, 17.762], [-10.521, -6.068, 17.87], [-9.02, -3.492, 17.795], [-7.521, -0.874, 17.744], [-7.534, -6.064, 17.827], [-6.044, -3.467, 17.819], [-4.503, -0.841, 17.768], [-15.09, -3.485, 17.778], [-13.545, -0.872, 17.845], [-1.494, -0.867, 17.814], [-9.021, 1.734, 17.734], [-15.066, -5.217, 17.812], [-13.579, -2.636, 17.811], [-12.012, -0.014, 17.834], [-12.041, -5.216, 17.753], [-10.534, -2.633, 17.719], [-9.014, -0.009, 17.838], [-9.027, -5.211, 17.688], [-7.526, -2.607, 17.746], [-6.015, -0.005, 17.79], [-6.05, -5.211, 17.74], [-4.526, -2.579, 17.778], [-3.001, 0.02, 17.773], [-10.524, 2.612, 17.715], [-7.53, 0.864, 16.183], [-13.543, -4.338, 16.192], [-12.046, -1.736, 16.209], [-4.509, 0.87, 16.184], [-10.536, -4.344, 16.178], [-9.03, -1.735, 16.182], [-9.037, -6.948, 16.181], [-7.526, -4.344, 16.164], [-6.025, -1.749, 16.184], [-16.559, -4.338, 16.176], [-4.517, -4.344, 16.204], [-3.013, -1.74, 16.211], [-10.542, 0.872, 16.196], [-15.052, -5.211, 14.61], [-13.546, -2.605, 14.614], [-12.045, -0.001, 14.618], [-12.04, -5.211, 14.606], [-10.539, -2.606, 14.609], [-9.034, 0.0, 14.611], [-9.034, -5.214, 14.602], [-7.526, -2.609, 14.602], [-6.02, -0.003, 14.61], [-6.022, -5.212, 14.604], [-4.514, -2.609, 14.614], [-3.013, -0.003, 14.611], [-10.541, 2.606, 14.606], [-7.528, 0.87, 13.974], [-13.546, -4.341, 13.977], [-12.044, -1.735, 13.982], [-4.517, 0.869, 13.973], [-10.539, -4.342, 13.97], [-9.034, -1.736, 13.972], [-9.035, -6.951, 13.971], [-7.528, -4.344, 13.962], [-6.021, -1.739, 13.974], [-16.557, -4.343, 13.97], [-4.516, -4.344, 13.981], [-3.014, -1.739, 13.983], [-10.542, 0.869, 13.979], [-15.048, -5.212, 12.393], [-13.543, -2.604, 12.396], [-12.039, 0.0, 12.398], [-12.039, -5.212, 12.392], [-10.535, -2.604, 12.393], [-9.03, 0.001, 12.394], [-9.03, -5.212, 12.388], [-7.523, -2.605, 12.39], [-6.018, 0.0, 12.393], [-6.018, -5.212, 12.39], [-4.512, -2.606, 12.396], [-3.01, -0.001, 12.393], [-0.001, -0.0, 12.392], [-7.524, 0.869, 10.839], [-13.543, -4.344, 10.839], [-12.038, -1.738, 10.839], [-4.514, 0.869, 10.839], [-10.534, -4.344, 10.839], [-9.029, -1.738, 10.839], [-9.029, -6.95, 10.839], [-7.524, -4.344, 10.839], [-6.019, -1.738, 10.839], [-16.553, -4.344, 10.839], [-4.514, -4.344, 10.839], [-3.01, -1.738, 10.839], [-10.534, 0.869, 10.839], [-13.543, -6.082, 10.789], [-12.038, -3.475, 10.789], [-10.534, -0.869, 10.789], [-10.534, -6.082, 10.789], [-9.029, -3.475, 10.789], [-7.524, -0.869, 10.789], [-7.524, -6.082, 10.789], [-6.019, -3.475, 10.789], [-4.514, -0.869, 10.789], [-15.048, -3.475, 10.789], [-13.543, -0.869, 10.789], [-1.505, -0.869, 10.789], [-9.029, 1.738, 10.789], [-15.048, -5.213, 9.233], [-13.543, -2.607, 9.233], [-12.038, -0.0, 9.233], [-12.038, -5.213, 9.233], [-10.533, -2.607, 9.233], [-9.028, -0.0, 9.233], [-9.028, -5.213, 9.233], [-7.524, -2.607, 9.233], [-6.019, -0.0, 9.233], [-6.019, -5.213, 9.233], [-4.514, -2.607, 9.233], [-3.009, -0.0, 9.233], [-10.533, 2.606, 9.233], [-13.543, -6.082, 7.6], [-12.038, -3.475, 7.6], [-10.534, -0.869, 7.6], [-10.534, -6.082, 7.6], [-9.029, -3.475, 7.6], [-7.524, -0.869, 7.6], [-7.524, -6.082, 7.6], [-6.019, -3.475, 7.6], [-4.514, -0.869, 7.6], [-15.048, -3.475, 7.6], [-13.543, -0.869, 7.6], [-1.505, -0.869, 7.6], [-9.029, 1.737, 7.6], [-15.048, -5.213, 6.978], [-13.543, -2.606, 6.978], [-12.038, -0.0, 6.978], [-12.038, -5.213, 6.978], [-10.534, -2.606, 6.978], [-9.029, -0.0, 6.978], [-9.029, -5.213, 6.978], [-7.524, -2.606, 6.978], [-6.019, -0.0, 6.978], [-6.019, -5.213, 6.978], [-4.514, -2.606, 6.978], [-3.01, -0.0, 6.978], [-0.0, -0.0, 6.978], [-13.543, -6.082, 5.5], [-12.038, -3.475, 5.5], [-10.534, -0.869, 5.5], [-10.534, -6.082, 5.5], [-9.029, -3.475, 5.5], [-7.524, -0.869, 5.5], [-7.524, -6.082, 5.5], [-6.019, -3.475, 5.5], [-4.514, -0.869, 5.5], [-15.048, -3.475, 5.5], [-13.543, -0.869, 5.5], [-1.505, -0.869, 5.5], [-9.029, 1.737, 5.5], [-12.92, 0.617, 19.722], [-16.92, -3.116, 19.776], [-18.418, 2.013, 19.807], [-22.17, -1.991, 19.779], [-12.466, -1.98, 19.576], [-16.107, -5.724, 19.793], [-17.672, -0.445, 19.803], [-21.355, -4.464, 19.797], [-10.447, -0.036, 19.717], [-14.438, -3.777, 19.78], [-15.837, 1.519, 19.73], [-19.583, -2.609, 19.787], [-15.058, -1.018, 19.894], [-18.694, -5.19, 19.901], [-20.341, -0.032, 19.889], [-24.088, -3.789, 19.915], [-16.207, -0.096, 21.954], [-19.905, -4.068, 21.937], [-10.91, -1.449, 21.91], [-14.671, -5.312, 21.948], [-15.417, -2.684, 21.908], [-11.637, 1.152, 21.942], [-20.695, -1.481, 21.954], [-16.92, 2.465, 21.934], [-13.494, -0.805, 21.917], [-17.263, -4.654, 21.942], [-18.833, 0.523, 21.934], [-22.537, -3.42, 21.941], [-18.061, -2.071, 21.903], [-14.256, 1.788, 21.867], [-12.784, -3.396, 21.87], [-9.024, 0.527, 21.9], [-13.911, -2.302, 24.03], [-17.673, -6.211, 24.03], [-19.178, -0.999, 24.03], [-22.94, -4.908, 24.03], [-14.663, 0.305, 24.03], [-18.425, -3.605, 24.03], [-19.93, 1.608, 24.03], [-23.692, -2.302, 24.03], [-16.544, -1.65, 24.03], [-20.306, -5.56, 24.03], [-21.811, -0.347, 24.03], [-25.573, -4.256, 24.03], [-12.03, -0.347, 24.03], [-15.792, -4.257, 24.03], [-17.297, 0.956, 24.03], [-21.059, -2.953, 24.03], [-13.158, 0.739, 26.175], [-16.92, -3.171, 26.175], [-18.425, 2.042, 26.175], [-22.187, -1.867, 26.175], [-12.406, -1.867, 26.175], [-16.168, -5.777, 26.175], [-17.673, -0.564, 26.175], [-21.435, -4.474, 26.175], [-10.525, 0.087, 26.175], [-14.287, -3.822, 26.175], [-15.792, 1.391, 26.175], [-19.554, -2.519, 26.175], [-15.039, -1.216, 26.175], [-18.801, -5.125, 26.175], [-20.306, 0.087, 26.175], [-24.068, -3.822, 26.175]]}, "structure_relaxed_by_DFT": {"cell_angstrom": [[-10.534, 2.606, 0.0], [-7.524, -7.819, 0.0], [0.0, 0.0, 31.675]], "elements": ["B", "B", "B", "B", "B", "B", "B", "B", "B", "B", "B", "B", "B", "B", "B", "B", "B", "B", "B", "B", "B", "B", "B", "B", "B", "B", "Mo", "Mo", "Mo", "Mo", "Mo", "Mo", "Mo", "Mo", "Mo", "Mo", "Mo", "Mo", "Mo", "B", "B", "B", "B", "B", "B", "B", "B", "B", "B", "B", "B", "B", "B", "B", "B", "B", "B", "B", "B", "B", "B", "B", "B", "B", "B", "Mo", "Mo", "Mo", "Mo", "Mo", "Mo", "Mo", "Mo", "Mo", "Mo", "Mo", "Mo", "Mo", "B", "B", "B", "B", "B", "B", "B", "B", "B", "B", "B", "B", "B", "B", "B", "B", "B", "B", "B", "B", "B", "B", "B", "B", "B", "B", "Mo", "Mo", "Mo", "Mo", "Mo", "Mo", "Mo", "Mo", "Mo", "Mo", "Mo", "Mo", "Mo", "B", "B", "B", "B", "B", "B", "B", "B", "B", "B", "B", "B", "B", "B", "B", "B", "B", "B", "B", "B", "B", "B", "B", "B", "B", "B", "Mo", "Mo", "Mo", "Mo", "Mo", "Mo", "Mo", "Mo", "Mo", "Mo", "Mo", "Mo", "Mo", "Cu", "Cu", "Cu", "Cu", "Cu", "Cu", "Cu", "Cu", "Cu", "Cu", "Cu", "Cu", "Au", "Au", "Au", "Au", "Cu", "Cu", "Cu", "Cu", "Cu", "Cu", "Cu", "Cu", "Cu", "Cu", "Cu", "Cu", "Au", "Au", "Au", "Au", "Cu", "Cu", "Cu", "Cu", "Cu", "Cu", "Cu", "Cu", "Cu", "Cu", "Cu", "Cu", "Au", "Au", "Au", "Au", "Cu", "Cu", "Cu", "Cu", "Cu", "Cu", "Cu", "Cu", "Cu", "Cu", "Cu", "Cu", "Au", "Au", "Au", "Au"], "positions_angstrom": [[-13.545, -6.082, 17.681], [-12.039, -3.488, 17.793], [-10.518, -0.864, 17.721], [-10.528, -6.071, 17.851], [-9.022, -3.485, 17.784], [-7.528, -0.872, 17.724], [-7.534, -6.068, 17.81], [-6.044, -3.485, 17.791], [-4.521, -0.857, 17.727], [-15.07, -3.484, 17.745], [-13.544, -0.875, 17.802], [-1.514, -0.858, 17.792], [-9.027, 1.741, 17.715], [-15.067, -5.214, 17.812], [-13.558, -2.631, 17.782], [-12.026, -0.001, 17.814], [-12.036, -5.205, 17.729], [-10.523, -2.611, 17.707], [-9.017, -0.001, 17.818], [-9.03, -5.21, 17.686], [-7.518, -2.609, 17.728], [-6.021, -0.002, 17.795], [-6.041, -5.227, 17.708], [-4.53, -2.598, 17.754], [-3.023, 0.02, 17.745], [-10.539, 2.612, 17.7], [-7.529, 0.867, 16.175], [-13.538, -4.344, 16.184], [-12.043, -1.736, 16.199], [-4.51, 0.874, 16.177], [-10.53, -4.349, 16.168], [-9.023, -1.737, 16.175], [-9.042, -6.944, 16.171], [-7.53, -4.348, 16.162], [-6.029, -1.75, 16.178], [-16.56, -4.342, 16.172], [-4.517, -4.352, 16.193], [-3.014, -1.741, 16.204], [-10.54, 0.876, 16.186], [-15.051, -5.213, 14.605], [-13.543, -2.606, 14.608], [-12.043, 0.001, 14.612], [-12.038, -5.21, 14.601], [-10.535, -2.605, 14.605], [-9.033, 0.003, 14.604], [-9.031, -5.214, 14.596], [-7.525, -2.608, 14.598], [-6.02, -0.003, 14.606], [-6.021, -5.213, 14.6], [-4.516, -2.611, 14.609], [-3.013, -0.002, 14.604], [-10.541, 2.608, 14.602], [-7.525, 0.868, 13.99], [-13.544, -4.342, 13.992], [-12.04, -1.736, 14.002], [-4.516, 0.867, 13.989], [-10.535, -4.342, 13.986], [-9.031, -1.736, 13.987], [-9.034, -6.952, 13.987], [-7.525, -4.346, 13.983], [-6.018, -1.74, 13.99], [-16.554, -4.345, 13.986], [-4.513, -4.346, 13.998], [-3.013, -1.74, 14.004], [-10.539, 0.869, 13.994], [-15.048, -5.213, 12.385], [-13.544, -2.605, 12.39], [-12.04, -0.001, 12.392], [-12.042, -5.213, 12.384], [-10.536, -2.605, 12.387], [-9.031, 0.0, 12.385], [-9.03, -5.213, 12.38], [-7.524, -2.606, 12.383], [-6.019, -0.0, 12.386], [-6.018, -5.213, 12.383], [-4.513, -2.607, 12.39], [-3.011, -0.003, 12.386], [-0.001, -0.002, 12.385], [-7.524, 0.869, 10.839], [-13.543, -4.344, 10.839], [-12.038, -1.738, 10.839], [-4.514, 0.869, 10.839], [-10.534, -4.344, 10.839], [-9.029, -1.738, 10.839], [-9.029, -6.95, 10.839], [-7.524, -4.344, 10.839], [-6.019, -1.738, 10.839], [-16.553, -4.344, 10.839], [-4.514, -4.344, 10.839], [-3.01, -1.738, 10.839], [-10.534, 0.869, 10.839], [-13.543, -6.082, 10.789], [-12.038, -3.475, 10.789], [-10.534, -0.869, 10.789], [-10.534, -6.082, 10.789], [-9.029, -3.475, 10.789], [-7.524, -0.869, 10.789], [-7.524, -6.082, 10.789], [-6.019, -3.475, 10.789], [-4.514, -0.869, 10.789], [-15.048, -3.475, 10.789], [-13.543, -0.869, 10.789], [-1.505, -0.869, 10.789], [-9.029, 1.738, 10.789], [-15.048, -5.213, 9.233], [-13.543, -2.607, 9.233], [-12.038, -0.0, 9.233], [-12.038, -5.213, 9.233], [-10.533, -2.607, 9.233], [-9.028, -0.0, 9.233], [-9.028, -5.213, 9.233], [-7.524, -2.607, 9.233], [-6.019, -0.0, 9.233], [-6.019, -5.213, 9.233], [-4.514, -2.607, 9.233], [-3.009, -0.0, 9.233], [-10.533, 2.606, 9.233], [-13.543, -6.082, 7.6], [-12.038, -3.475, 7.6], [-10.534, -0.869, 7.6], [-10.534, -6.082, 7.6], [-9.029, -3.475, 7.6], [-7.524, -0.869, 7.6], [-7.524, -6.082, 7.6], [-6.019, -3.475, 7.6], [-4.514, -0.869, 7.6], [-15.048, -3.475, 7.6], [-13.543, -0.869, 7.6], [-1.505, -0.869, 7.6], [-9.029, 1.737, 7.6], [-15.048, -5.213, 6.978], [-13.543, -2.606, 6.978], [-12.038, -0.0, 6.978], [-12.038, -5.213, 6.978], [-10.534, -2.606, 6.978], [-9.029, -0.0, 6.978], [-9.029, -5.213, 6.978], [-7.524, -2.606, 6.978], [-6.019, -0.0, 6.978], [-6.019, -5.213, 6.978], [-4.514, -2.606, 6.978], [-3.01, -0.0, 6.978], [0.0, -0.0, 6.978], [-13.543, -6.082, 5.5], [-12.038, -3.475, 5.5], [-10.534, -0.869, 5.5], [-10.534, -6.082, 5.5], [-9.029, -3.475, 5.5], [-7.524, -0.869, 5.5], [-7.524, -6.082, 5.5], [-6.019, -3.475, 5.5], [-4.514, -0.869, 5.5], [-15.048, -3.475, 5.5], [-13.543, -0.869, 5.5], [-1.505, -0.869, 5.5], [-9.029, 1.737, 5.5], [-12.869, 0.605, 19.748], [-16.913, -3.054, 19.751], [-18.42, 2.008, 19.783], [-22.184, -2.007, 19.748], [-12.53, -2.004, 19.615], [-16.088, -5.732, 19.772], [-17.695, -0.437, 19.782], [-21.321, -4.488, 19.78], [-10.429, -0.062, 19.699], [-14.456, -3.772, 19.761], [-15.811, 1.55, 19.717], [-19.574, -2.613, 19.773], [-15.055, -0.962, 19.865], [-18.648, -5.188, 19.878], [-20.383, -0.051, 19.877], [-24.082, -3.79, 19.898], [-16.216, -0.089, 21.914], [-19.895, -4.076, 21.894], [-10.918, -1.441, 21.87], [-14.666, -5.317, 21.907], [-15.412, -2.674, 21.865], [-11.625, 1.161, 21.908], [-20.695, -1.494, 21.916], [-16.92, 2.462, 21.892], [-13.494, -0.817, 21.884], [-17.241, -4.641, 21.897], [-18.841, 0.532, 21.89], [-22.528, -3.43, 21.896], [-18.063, -2.063, 21.856], [-14.251, 1.778, 21.823], [-12.783, -3.412, 21.827], [-9.022, 0.534, 21.847], [-13.908, -2.304, 23.955], [-17.67, -6.214, 23.955], [-19.175, -1.001, 23.955], [-22.937, -4.911, 23.955], [-14.66, 0.302, 23.955], [-18.422, -3.608, 23.955], [-19.927, 1.605, 23.955], [-23.689, -2.304, 23.955], [-16.541, -1.653, 23.955], [-20.303, -5.562, 23.955], [-21.808, -0.349, 23.955], [-25.57, -4.259, 23.955], [-12.027, -0.35, 23.955], [-15.789, -4.259, 23.955], [-17.294, 0.954, 23.955], [-21.056, -2.956, 23.955], [-13.155, 0.736, 26.1], [-16.917, -3.173, 26.1], [-18.422, 2.04, 26.1], [-22.184, -1.87, 26.1], [-12.403, -1.87, 26.1], [-16.165, -5.78, 26.1], [-17.67, -0.567, 26.1], [-21.432, -4.476, 26.1], [-10.522, 0.085, 26.1], [-14.284, -3.825, 26.1], [-15.789, 1.388, 26.1], [-19.551, -2.522, 26.1], [-15.036, -1.218, 26.1], [-18.798, -5.128, 26.1], [-20.303, 0.085, 26.1], [-24.065, -3.825, 26.1]]}, "run_times": ["search of a film's placings with PET-MAD (220 atoms): 112 s on 16 vCPUs (AMD EPYC).", "r²SCAN+rVV10 relaxation of a slab, 5 runs (64 to 220 atoms): 101 to 591 s each on 16 vCPUs (AMD EPYC)."]}